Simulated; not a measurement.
{"formula": "NaOsCl6", "space_group": "P4_2/m", "property": "refractive index and optical absorption", "method": {"name": "r²SCAN+rVV10 by independent particles, moved to HSE06's gap, without excitons, local fields, phonons or spin–orbit coupling", "program": "dft", "known_error": "We have no test on magnets, and in our tests on 54 other crystals with direct gaps over 1.2 eV, it missed the refractive index measured below the gap by 3% on average."}, "notes": ["In a magnet one shift for all transitions is crude, and those within an ion's own shell, which colour many such crystals, are missing. If p, d or f levels of Os form a band edge, spin–orbit coupling mixes them, which can brighten a weak or forbidden transition, though not one that parity forbids.", "Spin–orbit coupling, which is left out, may change the gap and this spectrum.", "The onsets share the error of HSE06's gap. In our one test on a magnet of a 4d or 5d metal HSE06's gap was about 2 eV wider than the measured one, and in 44 magnetic insulators of 3d metals it missed by 0.7 eV on average.", "The remaining notes are on the crystal's structure and ground state.", "Without a U, the gap in r²SCAN+rVV10 of a compound with moments on an open d shell can be several times too narrow.", "With spin–orbit coupling a gap in r²SCAN+rVV10 is usually too narrow, so it needn't be nearer the real one than the gap without.", "The magnetic orders were compared without spin–orbit coupling, which is strong on Os, and can change which is lowest.", "r²SCAN+rVV10 can choose the wrong magnetic order, or give one to a crystal that really has none."], "caution": "Some of these results are doubtful; see the notes after them.", "values": {"refractive_index_at_long_wavelengths": 2.14, "electronic_permittivity": 4.58, "refractive_index_at_589_nm": 2.44, "refractive_index_at_589_nm_by_polarisation": {"across c": 2.49, "along c": 2.35}, "birefringence_at_long_wavelengths": 0.029, "birefringence_at_589_nm": 0.138, "abbe_number": null, "onset_of_direct_absorption_at_1_per_μm_eV": 2.35, "onset_above_band_gap_eV": 0.08, "onset_of_direct_absorption_at_10_per_μm_eV": 2.46, "direct_absorption_at_589_nm_per_μm": 0, "efficiency_of_an_ideal_solar_cell_0.5_μm_thick_by_direct_absorption_percent": 15.1}, "structure": {"cell": {"a": 6.149, "c": 10.498}, "sites": [["Na", "2e", 0, 0, 0.25], ["Os", "2c", 0, 0.5, 0], ["Cl", "4j", 0.2133, 0.1908, 0], ["Cl", "8k", 0.2229, 0.6473, 0.1545]], "relaxed_in": "r²SCAN+rVV10", "starting_structure": "a calculated one from the Open Quantum Materials Database"}, "ground_state": {"method": "r²SCAN+rVV10", "program": "dft", "energy_above_hull_meV_per_atom": 0, "magnetic_order": "antiferromagnetic"}, "notes_on_the_results": {"notes": ["Every transition is moved up by 1.01 eV, which makes the least direct gap 2.29 eV, as in HSE06. That is also its band gap, to within 0.02 eV.", "The transition across r²SCAN+rVV10's least direct gap is weak: its Kane energy 2|p|²/m is 0.02 eV, as a mean over polarisations (0.03 across c and 0.00 along c). The first transition at that point whose mean Kane energy is 1 eV or more lies 2.98 eV higher.", "The polarisations' onsets lie close together: their spread, from where one reaches 1 per μm to where all do, is 0.07 eV.", "Up to 9 eV, the mean ε₂, smoothed by 0.1 eV, has peaks of 3.2 at 2.6 eV, 6.6 at 3.4 eV, 3.7 at 6.0 eV and 5.2 at 7.8 eV.", "The mean index rises by 0.4594 from 656 to 486 nm, for an Abbe number of 3.1, which doesn't count, since the crystal absorbs at or near those wavelengths.", "Sunlight (AM1.5G) offers 9.5 mA/cm² above the band gap of 2.27 eV, of which a film 500 nm thick on a mirror, with no reflection at its front, absorbs 8.3. With only the radiative loss of a perfect absorber with that gap, a film's efficiency would be 15.1%.", "The order of its spins splits polarisations that the given structure makes alike, so the spread of the onsets is unsure, and the birefringence may owe something to that order.", "The remaining notes are on the crystal's structure and ground state.", "The ground state's band edges weren't searched for again with spin–orbit coupling, so its gap with that may be too wide."]}, "run_times": {"this_property": ["HSE06 single point with band energies (32 atoms, 8 k-points, bands at 4 k-points, spin-polarised): 50 s on 32 vCPUs (Intel Xeon).", "r²SCAN+rVV10 single point with independent-particle optics (32 atoms, 54 k-points, 298 bands, k·p interpolation between the k-points, spin-polarised): 4.9 min on 16 vCPUs (Intel Xeon).", "r²SCAN+rVV10 single point with independent-particle optics (32 atoms, 54 k-points, 1 k-point for the optics, 67 empty bands, spin-polarised): 41 s on 16 vCPUs (AMD EPYC).", "Together these used 1.9 vCPU-hours."]}}